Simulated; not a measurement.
{"formula": "Cs9ScO4", "space_group": "I4/mcm", "property": "electric field gradients and quadrupole couplings", "method": {"name": "r²SCAN+rVV10", "program": "dft", "known_error": "In our tests on 74 crystals, none a known magnet or with a U, 83 quadrupole couplings lay typically 10% from the measured ones, but small ones can be far off, and in four salts with nearly degenerate d orbitals Fe's Mössbauer splittings were mostly 1.6 to 3 times too large."}, "notes": ["The gradients are for atoms at rest. Vzz is the tensor's principal value of largest size. A coupling is the size of eQVzz/h, for the isotope's tabulated quadrupole moment Q (Stone, IAEA, INDC(NDS)-0833, 2021). A site's number counts its element's sites in the structure's order.", "The gradients are those of the magnetic state, whose order, uneven filling of the orbitals or slight distortion can give a site a gradient or an asymmetry that the structure's symmetry forbids. Where it makes a site's atoms differ, the largest is given. An NQR line leaves out the hyperfine field of that order, which would split it."], "caution": "Some of these results are doubtful; see the notes after them.", "values": {"sites": {"Cs1": {"Vzz_1e21_V_per_m2": null}, "Cs2": {"Vzz_1e21_V_per_m2": 4.01, "asymmetry": 0.02, "isotope": "133Cs", "quadrupole_coupling_size_MHz": 0.333, "highest_NQR_line_MHz": 0.071}, "Cs3": {"Vzz_1e21_V_per_m2": 16.2, "asymmetry": 0.34, "isotope": "133Cs", "quadrupole_coupling_size_MHz": 1.34, "highest_NQR_line_MHz": 0.284}, "Cs4": {"Vzz_1e21_V_per_m2": -13.0, "asymmetry": 0.83, "isotope": "133Cs", "quadrupole_coupling_size_MHz": 1.08, "highest_NQR_line_MHz": 0.214}, "Sc": {"Vzz_1e21_V_per_m2": -1.21, "asymmetry": 0.0, "Vzz_axis": "along c", "isotope": "45Sc", "quadrupole_coupling_size_MHz": 6.44, "highest_NQR_line_MHz": 1.38}, "O": {"Vzz_1e21_V_per_m2": -2.57, "asymmetry": 0.31, "isotope": "17O", "quadrupole_coupling_size_MHz": 1.59, "highest_NQR_line_MHz": 0.468}}}, "structure": {"cell": {"a": 15.642, "c": 12.702}, "sites": [["Cs", "4c", 0, 0, 0], ["Cs", "8h", 0.0799, 0.5799, 0], ["Cs", "8h", 0.3351, 0.8351, 0], ["Cs", "16j", 0.2723, 0, 0.25], ["Sc", "4b", 0, 0.5, 0.25], ["O", "16l", 0.0722, 0.5722, 0.3432]], "relaxed_in": "r²SCAN+rVV10", "starting_structure": "a calculated one from the Open Quantum Materials Database"}, "ground_state": {"method": "r²SCAN+rVV10", "program": "dft", "energy_above_hull_meV_per_atom": 0, "magnetic_order": "ferromagnetic", "kind_of_order_is_decided_in_this_method": false}, "notes_on_the_results": {"notes": ["In 10²¹ V/m², Vzz comes out as +0.74 (asymmetry 0.00) at Cs1. That isn't given as a value, since it changes much with the k-points.", "At Cs2, Cs3, Cs4 and O, a coarser mesh of k-points may change the gradient by up to a quarter, or by 0.04 × 10²¹ V/m² where it is small.", "Where the asymmetry is near 1, Vzz's sign and axis say little.", "The remaining notes are on the crystal's structure and ground state.", "The magnetic order is undecided, since no order with opposed spins was tried. DFT often gives a metal weak moments that the real one lacks, so this one's may not be real."]}, "run_times": {"this_property": ["r²SCAN+rVV10 single point with electric field gradients, 2 runs (28 atoms, spin-polarised): 2.1 min (4×4×4 k-mesh) and 3.6 min (45 k-points) on 16 vCPUs (AMD EPYC)."]}}